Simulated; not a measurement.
{"formula": "SrPt3P", "space_group": "P4/nmm", "property": "phonon-limited electrical resistivity", "method": {"name": "Harmonic phonons and their coupling to the electrons by linear response in PBEsol, with spin–orbit coupling, and then the Boltzmann equation, whose result our own script scales to the converged plasma energy", "program": "dft", "known_error": "In our tests on 16 heavy metals it gave 0.6 to 1.3 times the measured resistivities, and typically 0.85 times."}, "notes": ["The mesh of phonons stands for a supercell 12 Å wide. The electrons' smearing of 0.4 eV, with which the phonons were calculated, can hide a weak charge-density wave. For the sums over the Fermi surface, the phonons and their coupling were interpolated onto a much denser mesh.", "The resistivity that is given without an axis is the inverse of the conductivity's mean over directions, the mean free path is a mean too, and the plasma energy a root mean square.", "In our tests on 19 superconductors, which were without spin–orbit coupling, λ in PBEsol missed the value inferred from experiment by a factor of 1.4 on average.", "It's in PBEsol since we don't run r²SCAN's linear response with spin–orbit coupling."], "caution": "Some of these results are doubtful; see the notes after them.", "structure": {"origin_choice": 2, "cell": {"a": 5.834, "c": 5.416}, "sites": [["Sr", "2a", 0.75, 0.25, 0], ["Pt", "2c", 0.25, 0.25, 0.1367], ["Pt", "4e", 0, 0, 0.5], ["P", "2c", 0.25, 0.25, 0.724]], "relaxed_in": "r²SCAN", "starting_structure": "a calculated one from the Materials Cloud three-dimensional crystals database, as copied in the data set Massive Atomic Diversity"}, "values": {"resistivity_300K_microohm_cm": 92, "resistivity_by_axis_300K_microohm_cm": {"a": 110, "c": 71}, "resistivity_rise_300K_percent_per_K": 0.34, "resistivity_77K_microohm_cm": 20, "resistivity_of_8nm_wire_along_best_of_three_axes_300K_microohm_cm": 92, "current_weighted_mean_free_path_300K_nm": 3.1, "drude_lifetime_300K_fs": 4.5, "electronic_thermal_conductivity_by_wiedemann_franz_300K_W_per_m_K": 8.0, "plasma_energy_eV": 3.4, "plasma_energy_by_axis_eV": {"a": 3.1, "c": 4.0}, "root_mean_square_fermi_speed_1e6_m_per_s": 0.42, "states_of_both_spins_at_fermi_level_per_eV_per_atom": 0.45, "electron_phonon_coupling_lambda": 1.25, "transport_electron_phonon_coupling": 1.04, "phonon_energy_below_which_half_of_the_transport_coupling_lies_meV": 5.8, "phonon_energy_below_which_half_of_the_resistivity_at_77K_lies_meV": 5.8}, "ground_state": {"method": "r²SCAN", "program": "dft", "energy_above_hull_meV_per_atom": 0, "magnetic_order": "none"}, "notes_on_the_results": {"notes": ["A separate calculation in r²SCAN, without spin–orbit coupling, gave 180 μΩ cm at 300 K, so either value may be well off.", "The values aren't for the structure given, but for the one to which it relaxes again in PBEsol without spin–orbit coupling, where its volume is 2.3% smaller.", "In μΩ cm, the resistivity is 1207 times the transport coupling, λ_tr, over the square of the plasma energy in eV, times 0.98 for how fully 300 K excites the phonons, and times 0.88 for the rest: the current favours the states that scatter least, and the bands change within kT of the Fermi level. The rise with temperature and the value at 77 K are by Ziman's formula, which at 77 K lay 10 to 80% above the full Boltzmann equation in our tests.", "The wire is a square one along c, the best of three directions at right angles, whose walls scatter every electron diffusely. Wires in other directions may differ: in our two tests on cubic metals, they gave up to 7% more in NiAl, and about twice as much in ReO₃.", "The mean free path isn't scaled to the converged plasma energy, and its convergence with the mesh for the Fermi surface wasn't checked. With an eighth of the points on the mesh for the Fermi surface, the resistivity comes out 1% lower, and changes by up to 3% along single directions, and the wire's differs by 3%. The full mesh's density of states is within 3% of the converged one. The phonons' own mesh wasn't refined. At q = (0.5, 0, 0) and q = (0.5, 0, 0.5) in the reciprocal axes of the cell that is given, where a distortion would double the primitive cell, the phonons are merely interpolated, so an instability there could be missed."]}, "run_times": {"this_property": ["PBEsol single point, 2 runs (10 atoms): 4 s (48 k-points) and 8 s (490 k-points) on 4 vCPUs (Intel Xeon 6975P-C).", "PBEsol relaxation (10 atoms, 200 k-points, 6 steps): 25 s on 4 vCPUs (AMD EPYC 7R43).", "PBEsol+SOC DFPT electron–phonon coupling with its ground state, Boltzmann resistivity and Eliashberg equations (10 atoms, 216 k-points, 8-point q-mesh, 4,096-point fine k- and q-mesh): 1.7 h on 60 vCPUs (Intel Xeon).", "Together these used 100 vCPU-hours."]}}